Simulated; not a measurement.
{"formula": "Ba5P4", "space_group": "Cmce", "property": "vacancy", "of": {"defect": "Ba vacancy", "site": ["Ba", "4a", 0, 0, 0], "charge": 0}, "method": {"name": "r²SCAN+rVV10 supercell, relaxed in a fixed cell", "program": "dft", "known_error": "In 25 pure metals the vacancy's energy was 0.3 eV from the measured one on average and up to 1.1 eV off, and five vacancies other than O's in compounds with a gap were 0.2 to 1.1 eV too low; no alloy or metallic compound was checked, and of magnetic compounds only two oxides, whose O vacancies were 0.3 and 0.9 eV too high."}, "notes": ["It is in a supercell of 72 atoms that repeats every 11.9 Å.", "In the compound the chemical potential of Ba is at most its element's, and wherever it is lower, the vacancy costs less by as much.", "This functional tends to spread holes that may really be localised, with a distortion and a deep level, and no starting structure was made to localise a single one.", "Only the neutral defect was calculated, though in a crystal with a gap a charged one may cost less.", "An element's sites are numbered in the order in which the structure lists them.", "The remaining notes are on the crystal's structure and ground state.", "The gap in r²SCAN+rVV10 is typically 20 to 30% too narrow, by our tests."], "caution": "Some of these results are doubtful; see the notes after them.", "values": {"formation_energy_with_its_atom_put_in_its_element_eV": 3.02, "the_same_with_no_atom_moved_eV": 3.99, "element_as": "bcc Ba (space group Im-3m)", "change_of_net_moment_muB": 0.0}, "structure": {"cell": {"a": 16.526, "b": 8.346, "c": 8.429}, "sites": [["Ba", "4a", 0, 0, 0], ["Ba", "16g", 0.1471, 0.1686, 0.3359], ["P", "8d", 0.1975, 0, 0], ["P", "8f", 0, 0.0977, 0.5961]], "relaxed_in": "r²SCAN+rVV10", "starting_structure": "a calculated one from the Materials Project"}, "ground_state": {"method": "r²SCAN+rVV10", "program": "dft", "energy_above_hull_meV_per_atom": 0, "magnetic_order": "none"}, "notes_on_the_results": {"notes": ["Of the sites that DFT relaxed, the cheapest is Ba1.", "Relaxing moves the nearest atoms: 6 P by 0.18 Å outwards on average.", "The crystal's gap in r²SCAN+rVV10 is 1.12 eV, and the vacancy leaves 2.0 holes in the valence band or near it. Electrons or holes crowd the band of so small a cell, and an estimate of that, 0.23 eV, has been taken off the energy. Even so, the vacancy's energy can lie 0.5 eV from a lone one's.", "A learned potential (PET-OMat) gave DFT its first guesses, and found no other low minimum by pushing the atoms around this vacancy. Two further starting structures for DFT, on one of the sites, had a new bond between two of the vacancy's anions. Those gave no clearly lower form. Also relaxed: Ba2 from its first guess, 0.41 eV higher (its largest move is Ba's 1.89 Å and its shortest new contact is Ba–P at 3.24 Å); Ba2 from a starting structure with bonded anions, 0.89 eV higher (its largest move is P's 1.29 Å and its shortest new contact is P–P at 2.34 Å); Ba2 from a starting structure with bonded anions, 1.10 eV higher (its largest move is P's 2.42 Å and its shortest new contact is P–P at 2.27 Å)."]}, "run_times": {"this_property": ["The learned potential PET-OMat, relaxations of a supercell with a vacancy (71 atoms, 2 defect positions): 74 s on 16 vCPUs (AMD EPYC).", "r²SCAN+rVV10 relaxation in a fixed cell, 7 runs (4 k-points): from 24 s (71 atoms, 4 steps) to 89 s (71 atoms, 15 steps) on 16 vCPUs (AMD EPYC), summing to 6.5 min.", "r²SCAN+rVV10 single point, 16 runs: from 12 s (18 atoms, 32 k-points) to 57 s (71 atoms, 4 k-points, spin-polarised) on 16 vCPUs (AMD EPYC), summing to 11 min.", "r²SCAN+rVV10 single point (18 atoms, 16 k-points): 19 s on 4 vCPUs (AMD EPYC).", "Together these used 4.9 vCPU-hours.", "Its runs, timed or not, include those on the perfect crystal, but not any shared ones behind its element's energy."]}}